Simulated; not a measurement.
{"title": "The resistivity that dilute Te adds to Nb", "method": "Plane-wave PAW DFT in our DFT code, at 570 eV with a Fermi–Dirac smearing of 0.1 eV. In a small cell of 64 sites, r²SCAN relaxed each defect from one or more shaken starts with no symmetry, and the lowest end was searched for lower electronic and magnetic states in each functional but LAK, which is run without spin, and only where r²SCAN finds no moment. A moment that gains under 0.01 eV is dropped. That form, and up to two within 0.2 eV of it, were then relaxed with their symmetry held in a large cell of 216 sites at the crystal's own lattice, which chose between them. The resistivity is that of a lone defect in the infinite metal, to all orders in the large cell's self-consistent potential (on 4×4×4 k-points), and is averaged over its equivalent sites and orientations. One at.% is one defect for each 100 of the crystal's atoms. PBEsol, RPBE and LAK take the same structure, scaled to their own volume of the crystal. It's the cold, dilute limit, with no phonons, clusters or Kondo effect, and with no spin–orbit coupling unless that is named.", "our tests": "In our r²SCAN tests on about ten symmetric defects in six good metals, a denser mesh or a smearing of 0.04 eV changed the resistivity by at most 2%, and a cell of half the size by at most 4% (or 5% for one very weak scatterer). On 28 impurities' places, about twice as many fresh starts of the same kinds found nothing lower by more than about 0.01 eV, but other kinds of start often did. The functionals' spread is no bound on the error. Where H, B, C, N, O, F, P, S, Cl or Ar stands for a host atom, it was also searched from farther off that site. That found a lower form or pair at about one site in five, as their records say. Other guests had that search only in a few roomy hosts. About 600 of the searched sites also had a wider search in VASP, which led to a still lower form or pair at about 4% of them, so some of the rest probably have one too.", "lab check": "This method passed its lab check on elemental metals. The main method differed from the measured residual resistivities of 67 solutes and vacancies, in 12 elemental metals, by 30% on average, where our limit for passing is 35%. The 6 vacancies were off by a factor of 1.6 on average (5 too high), and the 12 solutes in cobalt by a factor of 1.6 on average (11 too low). The worst was a magnetic solute, too low by a factor of 4.9 in r²SCAN, but within a quarter in three other functionals. The main method differed from 6 less certain values, among them Ru's only two, by a factor of 2.3 on average. We found no measurement for Rh, Ir or a compound.", "host": {"formula": "Nb", "structure": "bcc", "space group": "Im-3m (229)", "a, b and c in r²SCAN, Å": [3.304, 3.304, 3.304]}, "defects": [{"defect": "Te on the Nb site", "the added resistivity in the dilute limit, in µΩ·cm per at.%, as a mean over directions": {"r²SCAN": 5.84, "PBEsol": 5.59, "RPBE": 5.84, "LAK": 6.3}, "the methods' range, as % of their mean": 12, "that resistivity from the small cell, in r²SCAN": {"relaxed": 5.82, "with the host's atoms left on their sites": 4.77}, "the relaxed defect, in r²SCAN": {"nearest atoms' distances from it, Å (and those of their sites in the perfect crystal)": ["8 Nb at 2.93 (2.86)", "6 Nb at 3.30 (3.30)"], "largest move of a host atom, Å": 0.07, "swelling of the crystal at a fixed number of sites, Å³, from the stress": 2.7, "Bader charge, e": -1.1}, "search": {"starts": 1}}], "series": ["The resistivity of Te in place of an atom in conductors for wiring", "The resistivity of foreign atoms on the Nb site of Nb"], "structures, in r²SCAN": {"crystal": {"primitive vectors, Å": [[-1.6522, 1.6522, 1.6522], [1.6522, -1.6522, 1.6522], [1.6522, 1.6522, -1.6522]], "atoms, Å": ["Nb 0 0 0"], "supercell, in primitive vectors": [[6, 0, 0], [0, 6, 0], [0, 0, 6]]}, "Te on the Nb site": {"place in the crystal, Å": [0.0, 0.0, 0.0], "nearest atoms, from there": ["Te 0 0 0", "Nb 1.69 1.69 -1.69", "Nb -1.69 -1.69 1.69", "Nb 1.69 -1.69 1.69", "Nb -1.69 1.69 -1.69", "Nb -1.69 1.69 1.69", "Nb 1.69 1.69 1.69", "Nb 1.69 -1.69 -1.69", "Nb -1.69 -1.69 -1.69", "Nb 3.3 0 0", "Nb -3.3 0 0", "Nb 0 3.3 0", "Nb 0 0 3.3", "Nb 0 -3.3 0", "Nb 0 0 -3.3", "Nb 0 -3.31 3.31", "Nb 0 3.31 -3.31", "Nb -3.31 0 3.31", "Nb 3.31 3.31 0", "Nb 3.31 0 3.31", "Nb -3.31 3.31 0", "Nb 0 3.31 3.31", "Nb 0 -3.31 -3.31", "Nb 3.31 0 -3.31", "Nb 3.31 -3.31 0", "Nb -3.31 0 -3.31", "Nb -3.31 -3.31 0"]}}, "run_times": ["r²SCAN relaxation of the perfect crystal in our DFT code (1 atoms): 4 s on 8 vCPUs (AMD EPYC).", "r²SCAN relaxations from several starts, without symmetry, in our DFT code (64 atoms): 4,597 s on 16 vCPUs (Intel Xeon).", "r²SCAN search for lower electronic states in our DFT code (64 atoms): 827 s on 16 vCPUs (Intel Xeon Platinum 8259CL).", "PBEsol stresses of the perfect crystal, for its volume, in our DFT code (1 atoms): 7 s on 8 vCPUs (AMD EPYC).", "PBEsol search for lower electronic states in our DFT code (64 atoms): 262 s on 16 vCPUs (Intel Xeon 6975P-C).", "RPBE stresses of the perfect crystal, for its volume, in our DFT code (1 atoms): 7 s on 8 vCPUs (AMD EPYC).", "RPBE search for lower electronic states in our DFT code (64 atoms): 345 s on 16 vCPUs (AMD EPYC 9755).", "r²SCAN relaxation in our DFT code (216 atoms): 262 s on 16 vCPUs (Intel Xeon 6975P-C).", "r²SCAN residual resistivity in our DFT code, 3 runs (64 to 216 atoms): 107 to 724 s each on 16 vCPUs (AMD EPYC 9755, Intel Xeon 6975P-C).", "PBEsol residual resistivity in our DFT code (216 atoms): 340 s on 16 vCPUs (AMD EPYC).", "RPBE residual resistivity in our DFT code (216 atoms): 786 s on 16 vCPUs (Intel Xeon 6975P-C).", "LAK stresses of the perfect crystal, for its volume, in our DFT code (1 atoms): 10 s on 8 vCPUs (AMD EPYC).", "LAK residual resistivity in our DFT code (216 atoms): 727 s on 16 vCPUs (Intel Xeon 6975P-C).", "r²SCAN single point on the perfect supercell in our DFT code, 2 runs (64 to 216 atoms): 40 to 60 s each on 16 vCPUs (AMD EPYC, Intel Xeon).", "PBEsol single point on the perfect supercell in our DFT code (216 atoms): 57 s on 16 vCPUs (AMD EPYC).", "RPBE single point on the perfect supercell in our DFT code (216 atoms): 57 s on 16 vCPUs (AMD EPYC).", "r²SCAN stresses of the perfect crystal, for its volume, in our DFT code (1 atoms): 8 s on 8 vCPUs (AMD EPYC)."]}